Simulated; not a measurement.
{"formula": "Sn3O4", "space_group": "P4_2/mbc", "property": "point defect", "of": {"defect": "F on O's site", "site": ["O", "8g", 0.3314, 0.8314, 0.25]}, "method": {"name": "r²SCAN supercell at one k-point, searched from several starting structures in PBEsol, corrected for its size, and set against HSE06's band edges", "program": "VASP 6.6.1, with our DFT code for the band edges and the permittivity, and pydefect 0.10.1 for the correction"}, "notes": ["Only the nearest neighbours are listed, so longer bonds may be left out.", "The remaining notes are on the crystal's structure and ground state.", "The gap in r²SCAN is typically 20 to 30% too narrow, by our tests."], "caution": "Some of these results are doubtful; see the notes after them.", "values": {"host_band_gap_eV": 2.36, "stable_charges": [1, -1], "transition_levels": [{"charges": "+1/-1", "above_valence_band_eV": 1.68, "below_conduction_band_eV": 0.68}], "formation_energy_with_fermi_level_at_valence_band_top_eV": {"+1": -0.55, "-1": 2.8}, "formation_energy_with_fermi_level_in_mid_gap_eV": 0.63, "growth_for_these_energies": {"favours_the_defect": "most", "chemical_potentials_from_elements_at_0_K_eV": {"F": -3.62, "O": -2.8}, "in_equilibrium_with": ["the phases into which the crystal would decompose, in its place", "elemental Sn", "solid SnO₂ from the Materials Project", "solid Sn₄OF₆ from the Materials Project"]}}, "structure": {"cell": {"a": 8.679, "c": 6.221}, "sites": [["Sn", "4d", 0, 0.5, 0.25], ["Sn", "8h", 0.1482, 0.1657, 0], ["O", "8g", 0.3314, 0.8314, 0.25], ["O", "8h", 0.1002, 0.6245, 0]], "relaxed_in": "r²SCAN", "starting_structure": "a guess, made by putting other elements into another crystal's structure, and relaxing or resizing it with learned potentials"}, "ground_state": {"method": "r²SCAN", "program": "our DFT code", "energy_above_hull_meV_per_atom": 38, "magnetic_order": "none"}, "notes_on_the_results": {"notes": ["Charges from +1 to −1 were calculated, in a supercell of 56 atoms whose images lie 10.7 Å apart. There, at one mean-value k-point, away from Γ, VASP relaxed 14 defect structures with PBEsol, and then, with r²SCAN, the best at each charge that the defect held. A relaxation stops, often at its first step in the second functional, once it is predicted to gain under 4 meV more in the first or 8 meV in the second, and that gain is counted. One that runs out of steps may have up to 50 meV left. The size correction (after Kumagai and Oba) uses a static permittivity of 11.0 to 14.0 by axis. Of three sites it is on the one that is lowest at a charge of +1, by 0.07 and 0.07 eV in PBEsol. Its other charges were started only there, and on another site its levels may differ.", "Aligned by the mean electrostatic potential, HSE06's valence-band top lies 0.31 eV below r²SCAN's, and its conduction-band bottom 0.21 eV above r²SCAN's, whose gap is 1.84 eV with the supercell's settings. These values leave out spin–orbit coupling, which hardly changes the ground state's gap. Unless it is said below, a deep level stays put while those edges move, so its depth changes by that edge's shift.", "The level (+1/−1) takes more than one electron at once (negative U), and there the charge 0 lies 0.22 eV higher with its electron self-trapped (and its self-interaction taken out).", "At a charge of +1, it has 3 Sn at 2.23 to 2.31 Å, where O had 3 Sn at 2.07 to 2.13 Å. At a charge of −1, it has 2 Sn at 2.14 to 2.33 Å, where O had 3 Sn at 2.07 to 2.13 Å (of which 1 Sn is now 2.96 Å away), and lies 1.4 Å off the site.", "These energies put the crystal 38 meV per atom above its competing phases of other formulas, so it is taken as level with them, which narrows the chemical potentials' range or fixes them.", "The following capture's numbers are only for information, and aren't settled, since one of its two states is never stable. At a charge of 0 the defect can capture a hole from the valence-band top, which frees 1.90 eV. The atoms then move, by 3.1 amu^½ Å in mass-weighted distance, and give 1.28 eV to phonons, so the emission peaks at 0.62 eV. Of that relaxation, 0.24 eV is the correction for the cell's size, mostly for the ions' polarisation beyond it. The motion and its forces are only those within the cell. By the forces that set off that motion, the phonons' mean energy is 50 meV, and so the Huang–Rhys factor is 26. That makes the band 0.60 eV wide at half its height in the cold, and 0.69 eV at 300 K. The two states' parabolas cross 0.08 eV up, which is the classical barrier to capture without light. Any error in HSE06's gap passes into these energies. This capture is at the level (+1/0), 1.90 eV above the valence-band top and 0.46 eV below the conduction-band bottom. That isn't among the levels above, since the state at a charge of 0 misses being stable by 0.22 eV where it comes nearest. In that state the electron traps itself. 38% of its orbital is on one Sn, with 37% in all on four O nearby. The Sn's 5 bonds to O, of 2.03 to 2.06 Å, lengthen by between 0.03 and 0.14 Å, and its bond to F, of 2.23 Å, lengthens by 0.34 Å.", "With the Fermi level at the valence-band top, the formation energy is 1.35 eV at a charge of 0. By these runs that charge is never stable.", "F₂ and O₂ are taken as no richer than at 1000 K and 1 bar, and all else is at 0 K. With the Fermi level less than 0.55 eV above the valence-band top its energy is below zero, so it would form until it had pushed the Fermi level back.", "The remaining notes are on the crystal's structure and ground state.", "The crystal's relaxation began in space group Pbam with 28 atoms in the primitive cell, and ended within 0.03 Å of the higher symmetry of space group P4_2/mbc."], "on_the_method": {"known_error": "Twenty donors' levels were 0.15 eV from measured ones on average, but the seven deeper than 0.1 eV were 0.4 off and the worst 1.4; formation energies were 0.5 eV off for Schottky and Frenkel pairs, nearly all in halides, and a like calculation of neutral oxygen vacancies was 0.8 eV off."}}, "run_times": {"this_property": ["Our DFT code, r²SCAN single point (28 atoms, 24 k-points): 21 s on 4 vCPUs (Intel Xeon).", "Our DFT code, r²SCAN single point (28 atoms, 72 k-points): 9 s on 16 vCPUs (Intel Xeon).", "Our DFT code, HSE06 single point with band energies (28 atoms, 36 k-points, bands at 1 k-point): 83 s on 32 vCPUs (Intel Xeon).", "Our DFT code, r²SCAN single point with band energies (28 atoms, 54 k-points, bands at 4 k-points): 8 s on 16 vCPUs (Intel Xeon).", "Our DFT code, r²SCAN DFPT Γ-point phonons, permittivity and Born charges with their ground state (28 atoms, 45 k-points, further k-points of its own for the field's response): 3.1 min on 16 vCPUs (Intel Xeon).", "pydefect, finite-size charge corrections, 17 runs: 2 to 3 s each on 4 vCPUs, summing to 46 s.", "Its runs, timed or not, include those on the perfect crystal, and any on an element, but not those behind its hull of competing phases."]}}